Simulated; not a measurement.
{"fragment": "Cu(CH3C(O)CHC(CH2)O)(acac)", "formula": "CuC10H13O4", "abbreviations": {"acac": "acetylacetonate, C5H7O2"}, "face": "θ-CuAl₂(001)", "about": "Part of a network of reactions for the thermal atomic layer deposition of CuAl2 on itself. The slab was cut from the crystal at rev-vdW-DF2's lattice (a = 6.044, c = 4.870 Å), and is 7.1 Å thick, with its lowest 55% of atoms held and Al outermost. In rev-vdW-DF2 it had the lowest surface energy of 29 endings of 9 low-index faces that aren't polar, each in its smallest cell, at chemical potentials midway between those of the film's equilibria with its two neighbouring solids. In rev-vdW-DF2's tests of this slab with Cl, CO and an adatom, a finer k-mesh than the energies' moved an energy of adsorption by up to 0.07 eV (5.8%), a wider cell (where the site was the same) by 0.02 eV (1.8%), and more held layers by 0.10 eV (8.0%), where the percentages are of those energies' mean size. The film is taken to be this form of the crystal, though it may grow in another, or be amorphous.", "method": "Plane-wave PAW DFT. rev-vdW-DF2 made the structures and vibrations, from starts that learned potentials proposed, and r²SCAN+rVV10, optB88-vdW and RPBE are single points on those structures. optB88-vdW is close kin to rev-vdW-DF2, so their agreement shows little, and RPBE has no dispersion, so it binds large fragments too weakly. A star marks what is adsorbed. Each fragment is alone in its cell on a clean face, where a film that grows is crowded and rough. Energies are electronic, with no zero-point energy unless they say so. The slab is Al80Cu30, with its lowest 60 atoms held, in a cell of 1.83 nm² by 25 Å, with a dipole correction. Its k-mesh is 2×2 shifted for structures and 3×3 for energies, which are extrapolated from a Gaussian smearing of 0.2 eV. Each energy had a search for lower electronic states. rev-vdW-DF2's also tested for a magnet, and the other methods have spin only where it found one. Free molecules and solids were relaxed in rev-vdW-DF2 too, in cells and meshes of their own, and each method has one cutoff for them and the slab. Atoms count as bonded within 1.22 times the sum of their covalent radii plus 0.1 Å, and hollows of different stacking aren't told apart. Wavenumbers are with the slab held still, so by the reduced mass the stretch of a bond to one of its atoms is too low, by up to about half where that atom is much the lighter.", "search": "The learned potential PET-MAD relaxed 112 starts, which were made by docking it at random sites. It then tried 96 changes to the lowest. Another learned potential relaxed 144 more starts. DFT relaxed 5 of the proposed structures.", "known_errors": ["Against 9 binding energies of H, O and small molecules on Ru, Rh and Ir, derived from measurements, the mean absolute error was 0.33 eV (29% of the mean size) in rev-vdW-DF2, 0.49 (43%) in r²SCAN+rVV10, 0.33 (29%) in optB88-vdW and 0.29 (25%) in RPBE. In rev-vdW-DF2, all of them were too strong. RPBE's error is mostly that of NH₃ and two alkanes, which it binds too weakly or not at all. In rev-vdW-DF2, 7 differences between them of over 0.2 eV (0.61 on average) were 25% off, and 100% had the right sign. So rev-vdW-DF2 missed our pass mark (0.2 eV and 25%, with differences under 50% off and 85% right in sign). Trends between faces are barely tested. No measured case had a halogen, a precursor or a large ligand, or was on Mo or a compound.", "In all 26 whole reactions that were checked against tabulated enthalpies (of metal halides, carbonyls and RuO₄), all four methods put the way from the gaseous precursor to the film too far uphill, by a mean 1.6 to 1.9 eV a molecule (47% to 57% of the mean size). Their spread doesn't show this error, and how it's shared among the steps is unknown.", "A random 75 early fragments were searched again, about three times as hard and from another seed. In rev-vdW-DF2 that found a state over 0.1 eV lower (3% of a mean formation energy) in 6 of them, by at most 0.8 eV. The larger ones among them had had about 50 to 65 starts on PET-MAD, where later ones have 112."], "first_starts_that_became_something_else_on_PET-MAD": {"Cu(acac)* + CH3C(O)CHC(CH2)O*": 26, "Cu(CH3C(O)CHC(CH2)O)* + acac*": 14, "Cu* + acac* + CH3C(O)CHC(CH2)O*": 2, "Cu(CH3C(O)CHC(CH2)O)(CH3CCHC(CH3)O)* + O*": 1, "others": 1}, "formation_energy_eV": {"reaction": "Cu(solid) + 10 CH4(g) + 4 H2O(g) → Cu(CH3C(O)CHC(CH2)O)(acac)* + 17.5 H2(g)", "rev-vdW-DF2": 6.8, "r²SCAN+rVV10": 8.07, "optB88-vdW": 6.05, "RPBE": 10.86, "range": "4.81 eV, 61% of their mean size (2.02 eV without RPBE)", "signs": "agree"}, "in_rev-vdW-DF2": {"bonded": "Cu to 3 Al; C to 1 Al (×2); O to 1 Al (×3); O to 2 Al", "bonds_to_the_slab_Å": {"Cu1–Al(s)": [2.37, 2.48, 2.48], "C2–Al(s)": [2.16], "O6–Al(s)": [1.82], "O14–Al(s)": [1.87], "C19–Al(s)": [2.09], "O20–Al(s)": [1.87, 1.9], "O28–Al(s)": [1.85]}, "own_bonds_Å": {"C2–C5": 1.43, "C5–O6": 1.32, "C5–C7": 1.43, "C7–C9": 1.39, "C9–C10": 1.5, "C9–O14": 1.32, "C15–C19": 1.52, "C19–O20": 1.52, "C19–C21": 1.48, "C21–C23": 1.35, "C23–C24": 1.5, "Cu1–O28": 2.09, "C23–O28": 1.37}, "bader_charge_e": -4.78, "bader_charges_e": {"Cu1": -0.6, "C2": -0.48, "C5": 0.67, "O6": -1.34, "C7": -0.07, "C9": 0.65, "C10": 0.02, "O14": -1.32, "C15": 0.02, "C19": -0.19, "O20": -1.42, "C21": -0.06, "C23": 0.48, "C24": 0.02, "O28": -1.32}, "work_function_eV": {"clean": 4.06, "with_it": 3.66}, "largest_move_of_a_slab_atom_Å": 0.79, "poses_and_their_eV_above_it_on_the_structures_mesh": [["Cu to 3 Al; C to 1 Al (×2); O to 1 Al (×3); O to 2 Al", 0.0], ["Cu to 4 Al and 1 Cu; C to 1 Al (×2); O to 1 Al (×3); O to 2 Al", 0.44], ["Cu to 3 Al; C to 1 Al (×3); O to 2 Al (×2); O to 1 Al (×2)", 0.47]], "structure_Å": "Cu1 0.00 0.00 1.74; C2 -6.26 2.10 2.42; H3 -6.44 3.18 2.53; H4 -6.96 1.48 3.00; C5 -4.88 1.73 2.50; O6 -3.98 2.57 2.03; C7 -4.48 0.46 3.02; H8 -5.24 -0.08 3.59; C9 -3.22 -0.11 2.99; C10 -2.92 -1.32 3.81; H11 -2.67 -2.17 3.15; H12 -2.03 -1.14 4.43; H13 -3.76 -1.59 4.46; O14 -2.23 0.35 2.23; C15 -0.56 -6.25 2.70; H16 0.29 -6.73 3.21; H17 -1.00 -7.02 2.04; H18 -1.31 -5.97 3.46; C19 -0.09 -5.03 1.93; O20 -1.31 -4.45 1.22; C21 0.53 -4.06 2.86; H22 1.20 -4.52 3.58; C23 0.40 -2.72 2.92; C24 1.12 -1.85 3.89; H25 1.77 -1.13 3.36; H26 0.41 -1.26 4.49; H27 1.75 -2.44 4.57; O28 -0.41 -2.02 2.05; Al(s) 0.60 2.00 0.40; Al(s) -2.03 0.39 0.37; Al(s) 1.31 -0.73 -0.10; Al(s) -6.82 1.94 0.34; Al(s) -3.75 2.62 0.23; Al(s) 1.18 -5.31 0.29; Al(s) -1.92 -5.59 -0.13; Al(s) -0.96 -2.75 0.44"}, "notes_on_the_results": {"doubts": ["It moves an atom of the slab by 0.79 Å, so it doesn't simply lie on the face as that was cut.", "It is 0.44 eV higher in rev-vdW-DF2 in the lowest pose found with no bond past the usual limit."]}, "run_times": ["a search for a fragment's poses with the learned potential PET-MAD (138 atoms): 1,358 s on 16 vCPUs (AMD EPYC).", "relaxations with a learned potential, and not DFT (138 atoms): 45 s on one shared H100.", "rev-vdW-DF2 relaxation of a slab, 6 runs (110 to 138 atoms): 31 to 576 s each on 16 vCPUs (AMD EPYC).", "rev-vdW-DF2 single point on a slab, with a search for lower electronic states, 3 runs (110 to 138 atoms): 31 to 385 s each on 16 vCPUs (AMD EPYC, Intel Xeon).", "r²SCAN+rVV10 single point on a slab, with a search for lower electronic states, 2 runs (110 to 138 atoms): 165 to 352 s each on 16 vCPUs (AMD EPYC, Intel Xeon).", "optB88-vdW single point on a slab, with a search for lower electronic states, 2 runs (110 to 138 atoms): 66 to 84 s each on 16 vCPUs (AMD EPYC).", "RPBE single point on a slab, with a search for lower electronic states, 2 runs (110 to 138 atoms): 41 to 67 s each on 16 vCPUs (AMD EPYC).", "rev-vdW-DF2 force constants of an adsorbate by finite differences in the DFT code, 5 runs (138 atoms): 620 to 2,292 s each on 16 vCPUs (AMD EPYC, Intel Xeon)."]}